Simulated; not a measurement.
{"formula": "Hf2RuPt", "space_group": "Cmcm", "property": "plasma frequency and Fermi velocity", "method": {"name": "r²SCAN", "program": "The DFT code and BoltzTraP2 26.3.1", "known_error": "In our tests on 28 metals, its plasma frequencies missed the measured ones by 13% in the median and were mostly too high, most of all in the magnets Fe and FeSn, at 1.7 and 2.6 times the measured."}, "notes": ["BoltzTraP2 interpolated the bands from 654 irreducible k-points. The sums over the Fermi surface are at 300 K, without spin–orbit coupling. The plasma frequency is Drude's, unscreened. All electrons are taken to have one mean free path λ, which isn't calculated. Correlations that make electrons heavier are left out."], "values": {"plasma_frequency_eV": 3.27, "rms_fermi_velocity_1e5_m_per_s": 5.18, "resistivity_times_mean_free_path_1e-16_ohm_m2": 25.3, "lowest_plasma_frequency_eV": 1.74, "highest_plasma_frequency_eV": 4.24, "resistivity_times_mean_free_path_along_best_axis_1e-16_ohm_m2": 15.8, "resistivity_times_mean_free_path_along_worst_axis_1e-16_ohm_m2": 83.9}, "structure": {"cell": {"a": 3.298, "b": 19.64, "c": 4.418}, "sites": [["Hf", "4c", 0, 0.0573, 0.25], ["Hf", "4c", 0, 0.8091, 0.25], ["Ru", "4c", 0, 0.4404, 0.25], ["Pt", "4c", 0, 0.6689, 0.25]], "relaxed_in": "r²SCAN", "starting_structure": "a calculated one from the Alexandria database"}, "ground_state": {"method": "r²SCAN", "program": "dft", "energy_above_hull_meV_per_atom": 52, "magnetic_order": "none"}, "notes_on_the_results": {"notes": ["The plasma frequency is 4.24 eV along a, 3.33 along c and 1.74 along b, with a root mean square of 3.27. On their own k-mesh, these sums have 0.27 states per eV and atom at the Fermi level.", "The resistivity times λ is 15.8 × 10⁻¹⁶ Ω m² along a, 23.0 along c and 83.9 along b, with a harmonic mean of 25.3."]}, "run_times": {"this_property": ["r²SCAN single point with band energies (8 atoms, 384 k-points, bands at 108 k-points): 32 s on 4 vCPUs (AMD EPYC).", "r²SCAN single point with band energies, 4 runs (8 atoms, 384 k-points): from 16 s (bands at 265 k-points) to 22 s (bands at 320 k-points) on 16 vCPUs (AMD EPYC), summing to 72 s.", "BoltzTraP2, band interpolation and Boltzmann transport, 3 runs (8 atoms, 5 bands): from 4 s (654 irreducible k-points) to 6 s (265 irreducible k-points) on 4 vCPUs (AMD EPYC), summing to 16 s.", "Together these used 22 vCPU-minutes."]}}